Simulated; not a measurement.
{"formula": "Rb2CdNpO6", "space_group": "Fm-3m", "property": "Mössbauer parameters", "of": {"nucleus": "237Np"}, "method": {"name": "r²SCAN", "program": "dft", "known_error": "In our tests its isomer shifts missed 6 measured ones by 6 mm/s on average, of a range of 92."}, "notes": ["The parameters are for atoms at rest. They are calculated with harder PAW data than usual. Velocities are for the γ ray of 59.54 keV.", "The isomer shift is against NpAl₂, from the density at the nucleus by a straight line that is fitted to the measured shifts of 6 sites. So few sites, of which only one is in a metal, make the known error itself unsure. The one of Np(VI) was missed by 16 mm/s when it was left out of the fit.", "The remaining notes are on the crystal's structure and ground state.", "Without a U, r²SCAN can turn an insulating oxide or halide with moments into a metal.", "r²SCAN can give a metal moments that are too large, or that the real one lacks, and can choose the wrong order."], "caution": "The crystal's structure or ground state is in some doubt; see the notes after the results.", "structure": {"cell": {"a": 8.551}, "sites": [["Rb", "8c", 0.25, 0.25, 0.25], ["Cd", "4a", 0, 0, 0], ["Np", "4b", 0.5, 0.5, 0.5], ["O", "24e", 0.2674, 0, 0]], "relaxed_in": "r²SCAN", "starting_structure": "a calculated one from the Alexandria database"}, "values": {"sites": {"Np": {"isomer_shift_mm_per_s": -87, "quadrupole_coupling_mm_per_s": 0}}}, "ground_state": {"method": "r²SCAN", "program": "dft", "energy_above_hull_meV_per_atom": 105, "magnetic_order": "ferromagnetic", "kind_of_order_is_decided_in_this_method": false}, "notes_on_the_results": {"notes": ["No hyperfine field is given, since at Np it usually comes mostly from the 5f electrons' orbital moment, which needs spin–orbit coupling.", "The remaining notes are on the crystal's structure and ground state.", "The magnetic order is undecided, since the lowest states are too close to rank with confidence.", "Spin–orbit coupling takes the ground state's density of states at the Fermi level from 0.46 to 0.56 per eV per atom."]}, "run_times": {"this_property": ["r²SCAN single point with electric field gradients, 2 runs (10 atoms, spin-polarised, 800 eV cutoff): 33 s (11×11×11 k-mesh) and 76 s (14×14×14 k-mesh) on 16 vCPUs (Intel Xeon)."]}}